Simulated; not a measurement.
{"material": "Ag(111) on NaCl(110) (rock salt structure)", "family": "metal films on oxides and halides", "design": {"metal": "Ag(111)", "substrate": "NaCl(110)"}, "interface": "Ag(111) on NaCl(110) (rock salt structure)", "metal_structure": "fcc", "model": "A clean film on a clean face, at 0 K. It is strained to a common cell with at least six of its atoms to a layer, and never to a smaller one or a multiple of that, even where the two lattices match, so it usually meets the face at many different sites. The work of adhesion is the work to part them, or twice the metal's surface energy if that is less. The contact angle follows from it by the Young–Dupré equation.", "method": "r²SCAN+rVV10 with PAW at 450 eV, in the DFT code. The learned potential PET-MAD searched for the face's reconstruction and the film's placing, and DFT relaxed the lowest that it found, with the ceramic's lower half held and the film's outer layers rigid. There is no dipole correction. Each material's crystal and surface energy, and an insulator's band edges, were calculated once beforehand, and aren't among this design's timed runs.", "check_against_measurements": {"summary": "The work of adhesion was compared with published wetting, mostly read at second hand (Harding 1970, Ogino 1973, Li 1992, Gladkikh 2015, and others). Nearly all is of liquid drops, whose works were divided by 0.78, the median ratio of the liquids' measured tensions to the calculated surface energies. On 46 pairs, changes were 0.73 J/m² off, against 0.84 for predicting none, but changes of substrate alone were no better than predicting none, and Fe, Co and Ni on silica came out about 1 J/m² too low. So the least change is supported only for a change of metal. A single contact angle, fitted to all pairs, does better, at 0.60. Pairs that reacted in the laboratory were left out, though some are allowed here, such as Ti on MgO. The angle was not scored, and the height and the barrier are unchecked. Three pairs that were found later, on Y₂O₃ and BaTiO₃, were missed by 0.4 to 0.6 J/m², and leave those figures nearly as they are. Only 16 of the listed crystals were compared, so the rest are unchecked, as are films of Sb, Bi and compounds.", "properties": {"work of adhesion": {"bar": "missed, with an error in a change of 0.73 J/m² where at most 0.45 was allowed, and 73% of signs right where 80% were needed", "least_change_taken_as_resolved": "0.8 J/m²"}}, "failed": {"a work of adhesion's change between two substrates": "an error in a change of 0.68 J/m², against a bar of 0.45 and 0.60 for predicting no change"}}, "work_of_adhesion_J_per_m2": 0.46, "work_to_part_J_per_m2": 0.46, "work_to_part_before_sides_relax_J_per_m2": 0.48, "work_to_part_by_PET_MAD_J_per_m2": 0.23, "given_back_as_sides_relax_J_per_m2": {"film": 0.01, "ceramic": 0.01}, "contact_angle_degrees": 129, "metal_surface_energy_J_per_m2": 1.24, "ceramic_surface_energy_mean_of_both_faces_J_per_m2": 0.47, "first_layer_above_highest_ceramic_atom_angstrom": 2.85, "first_layer_to_nearest_ceramic_atom": {"Ag–Na": {"least_angstrom": 3.09, "mean_angstrom": 3.5, "film_atoms": 16, "film_atoms_near_the_least": 6, "near_means_within_angstrom": 0.35}, "Ag–Cl": {"least_angstrom": 2.88, "mean_angstrom": 3.44, "film_atoms": 16, "film_atoms_near_the_least": 6, "near_means_within_angstrom": 0.35}}, "in_the_top_angstrom_of_a_cell_of_the_bare_face": "1 Cl and 1 Na", "area_angstrom2": 109.6, "film_principal_strains": [-0.0141, -0.0341], "angle_as_laid_between_film_shortest_in_plane_bond_and_face_shortest_repeat_degrees": 29.5, "k_mesh": [5, 2, 1], "electron_barrier_with_HSE06_edges_eV": 2.87, "ceramic_HSE06_gap_on_its_mesh_eV": 6.65, "barrier_range_over_the_middle_atoms_eV": 0.23, "barrier_definition": "The bulk's HSE06 conduction edge, lined up on the electrostatic potential at the slab's middle atoms, less the slab's r²SCAN+rVV10 Fermi level. The range is the span of those atoms' line-ups. That span is between single sites of a thin, relaxed slab, and isn't the mean's error. In 173 test designs the innermost atoms alone moved the mean by at most about 0.25 eV.", "bulk_HSE06_and_r2SCAN_edges_seconds_on_16_CPUs": 3, "structure_relaxed_by_PET_MAD": {"cell_angstrom": [[0.0, 5.567, 0.0], [-19.683, 0.0, 0.0], [0.0, 0.0, 29.036]], "elements": ["Na", "Na", "Na", "Na", "Na", "Cl", "Cl", "Cl", "Cl", "Cl", "Na", "Na", "Na", "Na", "Na", "Cl", "Cl", "Cl", "Cl", "Cl", "Na", "Na", "Na", "Na", "Na", "Cl", "Cl", "Cl", "Cl", "Cl", "Na", "Na", "Na", "Na", "Na", "Cl", "Cl", "Cl", "Cl", "Cl", "Na", "Na", "Na", "Na", "Na", "Cl", "Cl", "Cl", "Cl", "Cl", "Ag", "Ag", "Ag", "Ag", "Ag", "Ag", "Ag", "Ag", "Ag", "Ag", "Ag", "Ag", "Ag", "Ag", "Ag", "Ag", "Ag", "Ag", "Ag", "Ag", "Ag", "Ag", "Ag", "Ag", "Ag", "Ag", "Ag", "Ag", "Ag", "Ag", "Ag", "Ag", "Ag", "Ag", "Ag", "Ag", "Ag", "Ag", "Ag", "Ag", "Ag", "Ag", "Ag", "Ag", "Ag", "Ag", "Ag", "Ag", "Ag", "Ag", "Ag", "Ag", "Ag", "Ag", "Ag", "Ag", "Ag", "Ag", "Ag", "Ag", "Ag", "Ag", "Ag", "Ag"], "positions_angstrom": [[-13.784, 2.788, 5.679], [-9.847, 2.788, 5.679], [-5.91, 2.788, 5.679], [-1.974, 2.788, 5.679], [-17.72, 2.788, 5.679], [-13.771, 5.567, 5.5], [-9.835, 5.567, 5.5], [-5.898, 5.567, 5.5], [-1.961, 5.567, 5.5], [-17.708, 5.567, 5.5], [-15.737, 0.002, 7.423], [-11.8, 0.002, 7.423], [-7.864, 0.002, 7.423], [-3.927, 0.002, 7.423], [-19.673, 0.002, 7.423], [-15.747, 2.784, 7.505], [-11.81, 2.784, 7.505], [-7.873, 2.784, 7.505], [-3.937, 2.784, 7.505], [-0.0, 2.784, 7.505], [-13.778, 2.784, 9.481], [-9.842, 2.784, 9.481], [-5.905, 2.784, 9.481], [-1.968, 2.784, 9.481], [-17.715, 2.784, 9.481], [-13.778, 0.0, 9.481], [-9.842, 0.0, 9.481], [-5.905, 0.0, 9.481], [-1.968, 0.0, 9.481], [-17.715, 0.0, 9.481], [-15.746, -0.005, 11.48], [-11.804, -0.006, 11.476], [-7.879, 0.003, 11.472], [-3.933, 0.013, 11.476], [0.001, 0.008, 11.473], [-15.748, 2.779, 11.486], [-11.807, 2.778, 11.483], [-7.878, 2.784, 11.48], [-3.934, 2.794, 11.484], [-0.001, 2.791, 11.483], [-13.777, 2.748, 13.348], [-9.84, 2.778, 13.357], [-5.907, 2.815, 13.341], [-1.965, 2.822, 13.35], [-17.72, 2.769, 13.35], [-13.768, 5.549, 13.458], [-9.837, 5.563, 13.478], [-5.909, 5.583, 13.447], [-1.958, 5.595, 13.469], [-17.72, 5.563, 13.466], [-6.102, 4.926, 16.229], [-23.328, 3.517, 16.337], [-11.018, 4.933, 16.241], [-8.551, 3.532, 16.356], [-6.104, 7.715, 16.401], [-23.322, 6.325, 16.255], [-15.945, 4.93, 16.26], [-13.474, 3.546, 16.393], [-11.032, 7.733, 16.362], [-8.568, 6.335, 16.249], [-20.87, 4.921, 16.235], [-18.411, 3.53, 16.379], [-15.937, 7.734, 16.335], [-13.486, 6.336, 16.234], [-20.849, 7.715, 16.378], [-18.401, 6.327, 16.232], [-6.964, 6.307, 18.738], [-24.186, 4.937, 18.717], [-11.884, 6.312, 18.72], [-9.423, 4.936, 18.733], [-6.949, 3.546, 18.776], [-24.169, 7.709, 18.782], [-16.804, 6.321, 18.725], [-14.345, 4.944, 18.743], [-11.868, 3.545, 18.782], [-9.41, 7.707, 18.772], [-21.724, 6.315, 18.742], [-19.267, 4.946, 18.724], [-16.79, 3.549, 18.776], [-14.331, 7.709, 18.77], [-21.713, 3.548, 18.767], [-19.249, 7.712, 18.78], [-7.801, 7.715, 21.183], [-5.341, 6.323, 21.183], [-12.722, 7.715, 21.183], [-10.262, 6.323, 21.183], [-7.801, 4.931, 21.183], [-5.341, 3.539, 21.183], [-17.643, 7.715, 21.183], [-15.182, 6.323, 21.183], [-12.722, 4.931, 21.183], [-10.262, 3.539, 21.183], [-22.563, 7.715, 21.183], [-20.103, 6.323, 21.183], [-17.643, 4.931, 21.183], [-15.182, 3.539, 21.183], [-22.563, 4.931, 21.183], [-20.103, 3.539, 21.183], [-6.161, 4.931, 23.536], [-23.384, 3.539, 23.536], [-11.082, 4.931, 23.536], [-8.621, 3.539, 23.536], [-6.161, 7.715, 23.536], [-23.384, 6.323, 23.536], [-16.002, 4.931, 23.536], [-13.542, 3.539, 23.536], [-11.082, 7.715, 23.536], [-8.621, 6.323, 23.536], [-20.923, 4.931, 23.536], [-18.463, 3.539, 23.536], [-16.002, 7.715, 23.536], [-13.542, 6.323, 23.536], [-20.923, 7.715, 23.536], [-18.463, 6.323, 23.536]]}, "structure_relaxed_by_DFT": {"cell_angstrom": [[0.0, 5.567, 0.0], [-19.683, 0.0, 0.0], [0.0, 0.0, 29.036]], "elements": ["Na", "Na", "Na", "Na", "Na", "Cl", "Cl", "Cl", "Cl", "Cl", "Na", "Na", "Na", "Na", "Na", "Cl", "Cl", "Cl", "Cl", "Cl", "Na", "Na", "Na", "Na", "Na", "Cl", "Cl", "Cl", "Cl", "Cl", "Na", "Na", "Na", "Na", "Na", "Cl", "Cl", "Cl", "Cl", "Cl", "Na", "Na", "Na", "Na", "Na", "Cl", "Cl", "Cl", "Cl", "Cl", "Ag", "Ag", "Ag", "Ag", "Ag", "Ag", "Ag", "Ag", "Ag", "Ag", "Ag", "Ag", "Ag", "Ag", "Ag", "Ag", "Ag", "Ag", "Ag", "Ag", "Ag", "Ag", "Ag", "Ag", "Ag", "Ag", "Ag", "Ag", "Ag", "Ag", "Ag", "Ag", "Ag", "Ag", "Ag", "Ag", "Ag", "Ag", "Ag", "Ag", "Ag", "Ag", "Ag", "Ag", "Ag", "Ag", "Ag", "Ag", "Ag", "Ag", "Ag", "Ag", "Ag", "Ag", "Ag", "Ag", "Ag", "Ag", "Ag", "Ag", "Ag", "Ag", "Ag", "Ag"], "positions_angstrom": [[-13.784, 2.788, 5.679], [-9.847, 2.788, 5.679], [-5.91, 2.788, 5.679], [-1.974, 2.788, 5.679], [-17.72, 2.788, 5.679], [-13.771, 5.567, 5.5], [-9.835, 5.567, 5.5], [-5.898, 5.567, 5.5], [-1.961, 5.567, 5.5], [-17.708, 5.567, 5.5], [-15.737, 0.002, 7.423], [-11.8, 0.002, 7.423], [-7.864, 0.002, 7.423], [-3.927, 0.002, 7.423], [-19.673, 0.002, 7.423], [-15.747, 2.784, 7.505], [-11.81, 2.784, 7.505], [-7.873, 2.784, 7.505], [-3.937, 2.784, 7.505], [-0.0, 2.784, 7.505], [-13.778, 2.784, 9.481], [-9.842, 2.784, 9.481], [-5.905, 2.784, 9.481], [-1.968, 2.784, 9.481], [-17.715, 2.784, 9.481], [-13.778, 0.0, 9.481], [-9.842, 0.0, 9.481], [-5.905, 0.0, 9.481], [-1.968, 0.0, 9.481], [-17.715, 0.0, 9.481], [-15.749, 0.014, 11.501], [-11.803, 0.008, 11.502], [-7.881, -0.006, 11.501], [-3.93, -0.009, 11.5], [0.002, 0.0, 11.501], [-15.745, 2.797, 11.476], [-11.804, 2.792, 11.479], [-7.875, 2.778, 11.479], [-3.932, 2.774, 11.477], [0.002, 2.784, 11.48], [-13.777, 2.801, 13.37], [-9.838, 2.784, 13.389], [-5.898, 2.781, 13.368], [-1.97, 2.776, 13.382], [-17.706, 2.79, 13.379], [-13.773, 5.592, 13.438], [-9.844, 5.566, 13.464], [-5.909, 5.555, 13.431], [-1.957, 5.554, 13.449], [-17.721, 5.582, 13.449], [-6.108, 4.928, 16.238], [-23.331, 3.525, 16.334], [-11.024, 4.921, 16.273], [-8.555, 3.528, 16.351], [-6.105, 7.722, 16.392], [-23.33, 6.336, 16.319], [-15.953, 4.914, 16.321], [-13.48, 3.53, 16.385], [-11.034, 7.724, 16.355], [-8.574, 6.334, 16.291], [-20.879, 4.923, 16.249], [-18.413, 3.526, 16.37], [-15.942, 7.723, 16.336], [-13.494, 6.324, 16.244], [-20.855, 7.72, 16.378], [-18.406, 6.326, 16.25], [-6.96, 6.312, 18.713], [-24.185, 4.933, 18.699], [-11.883, 6.314, 18.697], [-9.419, 4.935, 18.71], [-6.951, 3.547, 18.745], [-24.173, 7.709, 18.757], [-16.803, 6.318, 18.707], [-14.339, 4.938, 18.72], [-11.869, 3.544, 18.751], [-9.415, 7.708, 18.746], [-21.719, 6.314, 18.721], [-19.265, 4.94, 18.696], [-16.795, 3.542, 18.751], [-14.334, 7.705, 18.742], [-21.716, 3.546, 18.739], [-19.25, 7.707, 18.751], [-7.8, 7.715, 21.114], [-5.34, 6.323, 21.114], [-12.721, 7.715, 21.114], [-10.261, 6.323, 21.114], [-7.8, 4.931, 21.114], [-5.34, 3.54, 21.114], [-17.642, 7.715, 21.114], [-15.182, 6.323, 21.114], [-12.721, 4.931, 21.114], [-10.261, 3.54, 21.114], [-22.563, 7.715, 21.114], [-20.102, 6.323, 21.114], [-17.642, 4.931, 21.114], [-15.182, 3.54, 21.114], [-22.563, 4.931, 21.114], [-20.102, 3.54, 21.114], [-6.16, 4.931, 23.467], [-23.383, 3.54, 23.467], [-11.081, 4.931, 23.467], [-8.62, 3.54, 23.467], [-6.16, 7.715, 23.467], [-23.383, 6.323, 23.467], [-16.002, 4.931, 23.467], [-13.541, 3.54, 23.467], [-11.081, 7.715, 23.467], [-8.62, 6.323, 23.467], [-20.922, 4.931, 23.467], [-18.462, 3.54, 23.467], [-16.002, 7.715, 23.467], [-13.541, 6.323, 23.467], [-20.922, 7.715, 23.467], [-18.462, 6.323, 23.467]]}, "run_times": ["search of a film's placings with PET-MAD (114 atoms): 70 s on 16 vCPUs (AMD EPYC).", "r²SCAN+rVV10 relaxation of a slab, 5 runs (50 to 114 atoms): 50 to 346 s each on 16 vCPUs (AMD EPYC, Intel Xeon).", "r²SCAN+rVV10 levels of a slab (114 atoms): 111 s on 16 vCPUs (AMD EPYC)."]}